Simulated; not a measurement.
{"formula": "CaLaMo2O8", "space_group": "I-4", "property": "magnetic ordering temperature, exchange couplings and magnons", "method": {"name": "r²SCAN+U (U = 2.7 eV on Mo) fit to collinear orders' energies, with a classical Monte Carlo", "program": "The DFT code and UppASD 6.0.2", "known_error": "On oxides and fluorides with a U it was mostly too low, and came within a quarter of the measured ordering temperature for 7 of 9 in our first test but only 1 of 11 in a second, where it gave 0.1 to 2 times the measured one, and it was far too high for a ferromagnetic iodide."}, "notes": ["These values belong to the calculated collinear order, which may well not be the real one, and another order would have others.", "The couplings are from the energies of collinear orders, with the relaxed crystal held. 6 runs were made, in cells of up to 24 atoms. The k-meshes have 30 to 36 points.", "They are fitted to E = −Σ J e·e over pairs of unit vectors, so a positive J favours parallel spins. There are 3 couplings, out to 7.5 Å, which take in those of longer bonds. They have as many terms as there are energies, so nothing tests the fit.", "The model leaves out anisotropy, which can hold a collinear order against a small gain.", "The Curie–Weiss temperature is much rougher than an ordering temperature, and can have the wrong sign where couplings compete.", "A coupling's neighbours are the number of such pairs that an atom of its first site has, on average.", "With the same couplings, quantum spins S would have mean-field and Curie–Weiss temperatures (S + 1)/S times as large as these classical ones.", "With a U the couplings and magnons may still be too strong. Classical spins order too low, which can hide that in the temperature.", "An element's sites are numbered as they come in the structure.", "The remaining notes are on the crystal's structure and ground state.", "The gap in r²SCAN+U may be too narrow, but a U on Mo or W can also open a gap in a crystal that is really a metal.", "r²SCAN+U can choose the wrong magnetic order, or give one to a crystal that really has none.", "A U can give moments to a compound with one d electron that really has none, as it does the metal SrVO₃, and VO₂, whose ions really pair."], "caution": "Some of these results are doubtful; see the notes after them.", "values": {"neel_temperature_K": 2.6, "mean_field_temperature_K": 5.5, "curie_weiss_temperature_K": -3.3, "model_keeps_the_order": false, "magnon_bandwidth_meV": null, "mean_spins_with_what_they_induce_μB": {"Mo2": 1.0}, "chief_couplings": [{"pair": "Mo2–Mo2", "distance_Å": 5.32, "neighbours": 4, "spins": "half opposed", "J_meV": 0.07}, {"pair": "Mo2–Mo2", "distance_Å": 6.89, "neighbours": 8, "spins": "half opposed", "J_meV": 0.03}, {"pair": "Mo2–Mo2", "distance_Å": 7.53, "neighbours": 4, "spins": "opposed", "J_meV": -0.35}]}, "structure": {"cell": {"a": 5.324, "c": 11.545}, "sites": [["Ca", "2a", 0, 0, 0], ["La", "2c", 0, 0.5, 0.25], ["Mo", "2b", 0, 0, 0.5], ["Mo", "2d", 0, 0.5, 0.75], ["O", "8g", 0.159, 0.2338, 0.4182], ["O", "8g", 0.1558, 0.7547, 0.8316]], "relaxed_in": "r²SCAN+U (U = 2.7 eV on Mo)", "starting_structure": "a calculated one from the Alexandria database"}, "ground_state": {"method": "r²SCAN+U", "program": "dft", "energy_above_hull_meV_per_atom": 30, "magnetic_order": "antiferromagnetic"}, "notes_on_the_results": {"notes": ["All of one atom's couplings add up to: Mo2 +1.41 meV. In such a sum each counts as positive where it favours this order. In the model, parallel spins lie 1.1 meV per spin above this order, with the structure held.", "Cooled in UppASD, the model ends in a spiral or canted state, under 0.01 meV per spin below this order. That gain is 0.5% of the cooled state's energy. In that state the Mo2–Mo2 pairs at 6.89 Å that are opposed in this order have a mean cosine of −0.09, and the Mo2–Mo2 pairs at 6.89 Å that are parallel in this order have a mean cosine of +0.17.", "In a classical Monte Carlo (UppASD) the cooled state orders at 2.6 K, against 5.5 K in mean field. That state isn't the collinear order that was calculated, but is nearly level with it and has no net moment either, so its temperatures are taken for the crystal's. In one direction its order has next to no stiffness, since its layers or chains are hardly coupled or since couplings cancel, and a lone layer or chain of such spins never quite orders. So the Monte Carlo's figure is only an estimate: the temperature at which the order spreads across the finite sample that was simulated, or across one of its layers. Whether and where the real crystal orders would depend on its anisotropy and on quantum fluctuations, which are left out."]}, "run_times": {"this_property": ["r²SCAN+U single point, 4 runs (24 atoms, spin-polarised): from 16 s to 23 s (both of those: 30 k-points) on 16 vCPUs (AMD EPYC), summing to 75 s.", "r²SCAN+U single point, 2 runs (24 atoms, 36 k-points, spin-polarised): 31 to 33 s each on 4 vCPUs (AMD EPYC).", "UppASD, classical Heisenberg Monte Carlo temperature scan with the model's ground state and spin waves (2 spins and 16 couplings per cell, supercells of some thousands of spins): 59 s on 16 vCPUs (AMD EPYC).", "Together these used 40 vCPU-minutes."]}}